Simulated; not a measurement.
{"material": "amorphous Sc₁O₁.₂₉N₀.₁₄ on 4H-SiC", "family": "amorphous insulators on GaN and silicon carbide", "design": {"channel": "4H-SiC", "host": "Sc", "guest": null, "share": 0.4, "nitrogen": 0.1}, "what": "one periodic stack of amorphous Sc₁O₁.₂₉N₀.₁₄ and 4H-SiC(0001), with two interfaces", "formula": "Sc41C120H24N7O63Si120", "method": "Quenched from the melt with the learned potential PET-MAD, and partly relaxed in r²SCAN with the channel's inner planes held. The barriers use this stack's line-up, HSE06 edges for the channel, and dielectric-dependent PBE0 edges for the vibrating glass. The channel is two mirrored halves, whose backs are capped with hydrogen and face each other across a gap.", "check_against_measurements": {"summary": "Barriers for holes were compared with 18 photoemission values from three groups, mostly of simple oxides on GaN. A change of insulator within one group's values was 0.63 eV off, against 1.03 eV for predicting no change, but among the metal oxides alone it was hardly better than predicting no change. Barriers for electrons failed the same check (1.6 eV off, no better than no change), and oxynitrides, the interface's own dipole and the other properties are unchecked.", "properties": {"barrier for holes": {"bar": "missed, with an error in a change of 0.63 eV, where 0.5 was allowed and predicting no change gives 1.03", "least_change_taken_as_resolved": "0.65 eV"}}, "failed": {"barrier for electrons": "an error in a change of 1.63 eV, against a bar of 0.50 and 1.60 for predicting no change"}}, "known_limit": "Against 12 measured cases on GaN and SiC, ten of this method's conduction edges were within about 0.8 eV, as often high as low. MgO's was about 3 eV too low, and that of an oxide of Al and Ti 1.5 eV too high. So a change in the barrier for electrons between insulators was no better than predicting none.", "caveats": ["By our own rule, a cell is partly crystallised if its cations' strongest Bragg peak is over half a perfect crystal's. Glassy ones have 0.15 to 0.4 of it, and some lie between.", "The hybrid's gaps of these glasses can miss those of real films by about 2 eV either way. Silica's is 9.9 eV against a measured 8.9 (Afanas'ev and Stesmans, 2000), and MgO's barriers on GaN are 2.3 eV for holes and 0.1 for electrons, against a measured 1.2 and 2.8 (Supardan and colleagues, 2019)."], "quench_ps": 13.8, "partly_crystallised": false, "strongest_bragg_peak_of_the_cations": 0.259, "barriers_ev": {"electrons": 0.021, "holes": 1.897}, "r2scan_gap_at_one_k_point_ev": 2.128, "largest_force_left_ev_angstrom": 0.044, "structure_from_learned_potential": {"lattice_angstrom": [[9.228, 5.328, 0.0], [-9.228, 5.328, 0.0], [0.0, 0.0, 46.447]], "sites_fractional": [["Si", 0.9986, 0.4987, 0.5897], ["Si", 0.1645, 0.8358, 0.5902], ["Si", 0.9963, 0.9998, 0.5903], ["Si", 0.1637, 0.3324, 0.5901], ["Si", 0.3303, 0.6666, 0.5896], ["Si", 0.3304, 0.1661, 0.5896], ["Si", 0.4987, 0.5014, 0.5908], ["Si", 0.6636, 0.8331, 0.5899], ["Si", 0.4962, 0.9989, 0.59], ["Si", 0.6683, 0.3347, 0.5923], ["Si", 0.8324, 0.6626, 0.5907], ["Si", 0.8313, 0.1664, 0.5903], ["C", 0.1648, 0.6685, 0.5768], ["C", 0.3316, 0.0003, 0.5763], ["C", 0.1635, 0.1648, 0.5766], ["C", 0.3307, 0.4999, 0.5766], ["C", 0.4982, 0.8332, 0.5763], ["C", 0.4991, 0.3328, 0.5773], ["C", 0.6673, 0.6678, 0.577], ["C", 0.831, 0.9996, 0.5767], ["C", 0.6645, 0.166, 0.5774], ["C", 0.8321, 0.499, 0.5764], ["C", 0.9971, 0.8332, 0.5771], ["C", 0.9974, 0.3316, 0.5762], ["Si", 0.1662, 0.667, 0.536], ["Si", 0.3332, 0.0002, 0.5358], ["Si", 0.1661, 0.1663, 0.5359], ["Si", 0.3328, 0.4999, 0.5361], ["Si", 0.4999, 0.8333, 0.5358], ["Si", 0.5002, 0.3333, 0.5365], ["Si", 0.6669, 0.6668, 0.5362], ["Si", 0.833, 0.9999, 0.5359], ["Si", 0.6663, 0.1669, 0.5364], ["Si", 0.8326, 0.4997, 0.5361], ["Si", 0.9993, 0.8331, 0.5361], ["Si", 0.9993, 0.3329, 0.5359], ["C", 0.1667, 0.5, 0.5224], ["C", 0.3333, 0.8333, 0.5224], ["C", 0.1667, 1.0, 0.5224], ["C", 0.3333, 0.3333, 0.5224], ["C", 0.5, 0.6667, 0.5224], ["C", 0.5, 0.1667, 0.5224], ["C", 0.6667, 0.5, 0.5224], ["C", 0.8333, 0.8333, 0.5224], ["C", 0.6667, 1.0, 0.5224], ["C", 0.8333, 0.3333, 0.5224], ["C", 0.0, 0.6667, 0.5224], ["C", 0.0, 0.1667, 0.5224], ["Si", 0.1667, 0.5, 0.4816], ["Si", 0.3333, 0.8333, 0.4816], ["Si", 0.1667, 1.0, 0.4816], ["Si", 0.3333, 0.3333, 0.4816], ["Si", 0.5, 0.6667, 0.4816], ["Si", 0.5, 0.1667, 0.4816], ["Si", 0.6667, 0.5, 0.4816], ["Si", 0.8333, 0.8333, 0.4816], ["Si", 0.6667, 1.0, 0.4816], ["Si", 0.8333, 0.3333, 0.4816], ["Si", 0.0, 0.6667, 0.4816], ["Si", 0.0, 0.1667, 0.4816], ["C", 0.1667, 0.6667, 0.468], ["C", 0.3333, 0.0, 0.468], ["C", 0.1667, 0.1667, 0.468], ["C", 0.3333, 0.5, 0.468], ["C", 0.5, 0.8333, 0.468], ["C", 0.5, 0.3333, 0.468], ["C", 0.6667, 0.6667, 0.468], ["C", 0.8333, 0.0, 0.468], ["C", 0.6667, 0.1667, 0.468], ["C", 0.8333, 0.5, 0.468], ["C", 0.0, 0.8333, 0.468], ["C", 0.0, 0.3333, 0.468], ["Si", 0.1667, 0.6667, 0.4274], ["Si", 0.3333, 0.0, 0.4274], ["Si", 0.1667, 0.1667, 0.4274], ["Si", 0.3333, 0.5, 0.4274], ["Si", 0.5, 0.8333, 0.4274], ["Si", 0.5, 0.3333, 0.4274], ["Si", 0.6667, 0.6667, 0.4274], ["Si", 0.8333, 0.0, 0.4274], ["Si", 0.6667, 0.1667, 0.4274], ["Si", 0.8333, 0.5, 0.4274], ["Si", 0.0, 0.8333, 0.4274], ["Si", 0.0, 0.3333, 0.4274], ["C", 1.0, 0.5, 0.414], ["C", 0.1667, 0.8333, 0.414], ["C", 0.0, 0.0, 0.414], ["C", 0.1667, 0.3333, 0.414], ["C", 0.3333, 0.6667, 0.414], ["C", 0.3333, 0.1667, 0.414], ["C", 0.5, 0.5, 0.414], ["C", 0.6667, 0.8333, 0.414], ["C", 0.5, 1.0, 0.414], ["C", 0.6667, 0.3333, 0.414], ["C", 0.8333, 0.6667, 0.414], ["C", 0.8333, 0.1667, 0.414], ["Si", 1.0, 0.5, 0.3732], ["Si", 0.1667, 0.8333, 0.3732], ["Si", 0.0, 0.0, 0.3732], ["Si", 0.1667, 0.3333, 0.3732], ["Si", 0.3333, 0.6667, 0.3732], ["Si", 0.3333, 0.1667, 0.3732], ["Si", 0.5, 0.5, 0.3732], ["Si", 0.6667, 0.8333, 0.3732], ["Si", 0.5, 1.0, 0.3732], ["Si", 0.6667, 0.3333, 0.3732], ["Si", 0.8333, 0.6667, 0.3732], ["Si", 0.8333, 0.1667, 0.3732], ["C", 0.1667, 0.6667, 0.3596], ["C", 0.3333, 0.0, 0.3596], ["C", 0.1667, 0.1667, 0.3596], ["C", 0.3333, 0.5, 0.3596], ["C", 0.5, 0.8333, 0.3596], ["C", 0.5, 0.3333, 0.3596], ["C", 0.6667, 0.6667, 0.3596], ["C", 0.8333, 0.0, 0.3596], ["C", 0.6667, 0.1667, 0.3596], ["C", 0.8333, 0.5, 0.3596], ["C", 0.0, 0.8333, 0.3596], ["C", 0.0, 0.3333, 0.3596], ["H", 0.1667, 0.6667, 0.3366], ["H", 0.3333, 0.0, 0.3366], ["H", 0.1667, 0.1667, 0.3366], ["H", 0.3333, 0.5, 0.3366], ["H", 0.5, 0.8333, 0.3366], ["H", 0.5, 0.3333, 0.3366], ["H", 0.6667, 0.6667, 0.3366], ["H", 0.8333, 0.0, 0.3366], ["H", 0.6667, 0.1667, 0.3366], ["H", 0.8333, 0.5, 0.3366], ["H", 0.0, 0.8333, 0.3366], ["H", 0.0, 0.3333, 0.3366], ["Si", 0.9983, 0.5042, 0.0004], ["Si", 0.165, 0.8366, 0.0003], ["Si", 0.0017, 0.0018, 0.9997], ["Si", 0.1664, 0.3376, 0.9984], ["Si", 0.3304, 0.6716, 0.9993], ["Si", 0.3356, 0.171, 0.0008], ["Si", 0.502, 0.5058, 0.9979], ["Si", 0.6678, 0.8382, 0.0003], ["Si", 0.5, 0.0067, 0.9984], ["Si", 0.6661, 0.3371, 0.9996], ["Si", 0.8334, 0.6704, 0.0013], ["Si", 0.832, 0.1691, 0.9989], ["C", 0.165, 0.6698, 0.0139], ["C", 0.3326, 0.0027, 0.0136], ["C", 0.1669, 0.1713, 0.0127], ["C", 0.3331, 0.5036, 0.0118], ["C", 0.4992, 0.8372, 0.0126], ["C", 0.5008, 0.3389, 0.0132], ["C", 0.6661, 0.6701, 0.0135], ["C", 0.8355, 0.0037, 0.0132], ["C", 0.6669, 0.1707, 0.0133], ["C", 0.8323, 0.5025, 0.0137], ["C", 0.9999, 0.8364, 0.0141], ["C", 0.0004, 0.3365, 0.0125], ["Si", 0.1665, 0.6673, 0.0543], ["Si", 0.3335, 0.0004, 0.0541], ["Si", 0.1665, 0.1677, 0.0539], ["Si", 0.3333, 0.5005, 0.0534], ["Si", 0.4997, 0.8341, 0.0537], ["Si", 0.5004, 0.3346, 0.0539], ["Si", 0.6661, 0.667, 0.0541], ["Si", 0.8337, 0.0006, 0.0539], ["Si", 0.6666, 0.1672, 0.0538], ["Si", 0.833, 0.5, 0.0543], ["Si", 0.0001, 0.834, 0.0545], ["Si", 0.0002, 0.3337, 0.0537], ["C", 0.1667, 0.5, 0.0676], ["C", 0.3333, 0.8333, 0.0676], ["C", 0.1667, 1.0, 0.0676], ["C", 0.3333, 0.3333, 0.0676], ["C", 0.5, 0.6667, 0.0676], ["C", 0.5, 0.1667, 0.0676], ["C", 0.6667, 0.5, 0.0676], ["C", 0.8333, 0.8333, 0.0676], ["C", 0.6667, 1.0, 0.0676], ["C", 0.8333, 0.3333, 0.0676], ["C", 0.0, 0.6667, 0.0676], ["C", 0.0, 0.1667, 0.0676], ["Si", 0.1667, 0.5, 0.1084], ["Si", 0.3333, 0.8333, 0.1084], ["Si", 0.1667, 1.0, 0.1084], ["Si", 0.3333, 0.3333, 0.1084], ["Si", 0.5, 0.6667, 0.1084], ["Si", 0.5, 0.1667, 0.1084], ["Si", 0.6667, 0.5, 0.1084], ["Si", 0.8333, 0.8333, 0.1084], ["Si", 0.6667, 1.0, 0.1084], ["Si", 0.8333, 0.3333, 0.1084], ["Si", 0.0, 0.6667, 0.1084], ["Si", 0.0, 0.1667, 0.1084], ["C", 0.1667, 0.6667, 0.122], ["C", 0.3333, 0.0, 0.122], ["C", 0.1667, 0.1667, 0.122], ["C", 0.3333, 0.5, 0.122], ["C", 0.5, 0.8333, 0.122], ["C", 0.5, 0.3333, 0.122], ["C", 0.6667, 0.6667, 0.122], ["C", 0.8333, 0.0, 0.122], ["C", 0.6667, 0.1667, 0.122], ["C", 0.8333, 0.5, 0.122], ["C", 0.0, 0.8333, 0.122], ["C", 0.0, 0.3333, 0.122], ["Si", 0.1667, 0.6667, 0.1626], ["Si", 0.3333, 0.0, 0.1626], ["Si", 0.1667, 0.1667, 0.1626], ["Si", 0.3333, 0.5, 0.1626], ["Si", 0.5, 0.8333, 0.1626], ["Si", 0.5, 0.3333, 0.1626], ["Si", 0.6667, 0.6667, 0.1626], ["Si", 0.8333, 0.0, 0.1626], ["Si", 0.6667, 0.1667, 0.1626], ["Si", 0.8333, 0.5, 0.1626], ["Si", 0.0, 0.8333, 0.1626], ["Si", 0.0, 0.3333, 0.1626], ["C", 1.0, 0.5, 0.1761], ["C", 0.1667, 0.8333, 0.1761], ["C", 0.0, 0.0, 0.1761], ["C", 0.1667, 0.3333, 0.1761], ["C", 0.3333, 0.6667, 0.1761], ["C", 0.3333, 0.1667, 0.1761], ["C", 0.5, 0.5, 0.1761], ["C", 0.6667, 0.8333, 0.1761], ["C", 0.5, 1.0, 0.1761], ["C", 0.6667, 0.3333, 0.1761], ["C", 0.8333, 0.6667, 0.1761], ["C", 0.8333, 0.1667, 0.1761], ["Si", 1.0, 0.5, 0.2168], ["Si", 0.1667, 0.8333, 0.2168], ["Si", 0.0, 0.0, 0.2168], ["Si", 0.1667, 0.3333, 0.2168], ["Si", 0.3333, 0.6667, 0.2168], ["Si", 0.3333, 0.1667, 0.2168], ["Si", 0.5, 0.5, 0.2168], ["Si", 0.6667, 0.8333, 0.2168], ["Si", 0.5, 1.0, 0.2168], ["Si", 0.6667, 0.3333, 0.2168], ["Si", 0.8333, 0.6667, 0.2168], ["Si", 0.8333, 0.1667, 0.2168], ["C", 0.1667, 0.6667, 0.2304], ["C", 0.3333, 0.0, 0.2304], ["C", 0.1667, 0.1667, 0.2304], ["C", 0.3333, 0.5, 0.2304], ["C", 0.5, 0.8333, 0.2304], ["C", 0.5, 0.3333, 0.2304], ["C", 0.6667, 0.6667, 0.2304], ["C", 0.8333, 0.0, 0.2304], ["C", 0.6667, 0.1667, 0.2304], ["C", 0.8333, 0.5, 0.2304], ["C", 0.0, 0.8333, 0.2304], ["C", 0.0, 0.3333, 0.2304], ["H", 0.1667, 0.6667, 0.2535], ["H", 0.3333, 0.0, 0.2535], ["H", 0.1667, 0.1667, 0.2535], ["H", 0.3333, 0.5, 0.2535], ["H", 0.5, 0.8333, 0.2535], ["H", 0.5, 0.3333, 0.2535], ["H", 0.6667, 0.6667, 0.2535], ["H", 0.8333, 0.0, 0.2535], ["H", 0.6667, 0.1667, 0.2535], ["H", 0.8333, 0.5, 0.2535], ["H", 0.0, 0.8333, 0.2535], ["H", 0.0, 0.3333, 0.2535], ["O", 0.3499, 0.7564, 0.7425], ["N", 0.1666, 0.0012, 0.8396], ["Sc", 0.8584, 0.7394, 0.7633], ["Sc", 0.4559, 0.1308, 0.7005], ["O", 0.875, 0.8865, 0.7915], ["Sc", 0.2044, 0.8427, 0.8293], ["O", 0.1659, 0.3386, 0.9614], ["Sc", 0.3613, 0.5887, 0.7592], ["O", 0.9457, 0.1675, 0.7939], ["O", 0.6357, 0.0011, 0.7932], ["Sc", 0.649, 0.0157, 0.6522], ["Sc", 0.5861, 0.8002, 0.7103], ["O", 0.2893, 0.4836, 0.6771], ["O", 0.8276, 0.1539, 0.6261], ["O", 0.9481, 0.1292, 0.7356], ["O", 0.9947, 0.507, 0.9647], ["O", 0.663, 0.8382, 0.6261], ["N", 0.6768, 0.3421, 0.629], ["O", 0.8412, 0.6619, 0.6266], ["Sc", 0.8393, 0.9734, 0.8869], ["O", 0.0478, 0.821, 0.7403], ["N", 0.1577, 0.8368, 0.906], ["O", 0.3001, 0.6742, 0.9086], ["O", 0.3336, 0.678, 0.625], ["O", 0.4926, 0.9884, 0.9089], ["Sc", 0.3078, 0.8201, 0.6522], ["O", 0.9227, 0.0701, 0.8492], ["Sc", 0.2932, 0.3411, 0.7024], ["Sc", 0.1345, 0.5047, 0.6969], ["Sc", 0.1814, 0.1702, 0.9412], ["O", 0.4735, 0.6749, 0.7936], ["O", 0.3404, 0.1773, 0.9654], ["O", 0.8347, 0.5498, 0.6955], ["Sc", 0.481, 0.8242, 0.8177], ["O", 0.9786, 0.8601, 0.6777], ["O", 0.65, 0.6961, 0.6789], ["O", 0.7866, 0.8385, 0.734], ["Sc", 0.3189, 0.845, 0.9377], ["Sc", 0.1336, 0.6615, 0.8841], ["O", 0.5144, 0.5223, 0.9627], ["O", 0.9536, 0.3323, 0.6818], ["Sc", 0.7957, 0.1675, 0.7101], ["Sc", 0.0485, 0.7422, 0.6998], ["O", 0.4885, 0.5962, 0.7261], ["Sc", 0.9674, 0.4906, 0.814], ["Sc", 0.8487, 0.4806, 0.7395], ["O", 0.8369, 0.2951, 0.7465], ["N", 0.5007, 0.5077, 0.6269], ["Sc", 0.6733, 0.0107, 0.9392], ["Sc", 0.025, 0.037, 0.8184], ["Sc", 0.1955, 0.0207, 0.8846], ["Sc", 0.5045, 0.1904, 0.935], ["Sc", 0.6322, 0.5391, 0.7075], ["Sc", 0.0033, 0.8293, 0.935], ["Sc", 0.6649, 0.6826, 0.9393], ["Sc", 0.8101, 0.8021, 0.6493], ["Sc", 0.4864, 0.8382, 0.8849], ["O", 0.1721, 0.8558, 0.6255], ["Sc", 0.8279, 0.4894, 0.9353], ["N", 0.4981, 0.0143, 0.9617], ["Sc", 0.0038, 0.2119, 0.653], ["O", 0.1295, 0.1562, 0.6824], ["O", 0.1269, 0.5117, 0.7842], ["O", 0.8118, 0.1236, 0.9029], ["O", 0.6458, 0.9835, 0.7344], ["O", 0.9979, 0.4941, 0.6244], ["O", 0.3223, 0.1615, 0.6255], ["O", 0.3277, 0.1801, 0.9113], ["O", 0.0192, 0.0003, 0.9641], ["O", 0.6313, 0.9274, 0.8503], ["O", 0.0255, 0.0092, 0.9079], ["Sc", 0.9523, 0.9872, 0.7078], ["O", 0.4867, 0.829, 0.6744], ["O", 0.3364, 0.7929, 0.852], ["O", 0.8172, 0.0176, 0.6806], ["O", 0.8361, 0.6739, 0.9659], ["O", 0.6845, 0.321, 0.9095], ["O", 0.0461, 0.6425, 0.8416], ["O", 0.1367, 0.6609, 0.6737], ["O", 0.7076, 0.5429, 0.7472], ["O", 0.0594, 0.5836, 0.7281], ["O", 0.6745, 0.8445, 0.9647], ["O", 0.9888, 0.9964, 0.6267], ["Sc", 0.7821, 0.1089, 0.8273], ["O", 0.8392, 0.3113, 0.8395], ["Sc", 0.4585, 0.6318, 0.6518], ["Sc", 0.8548, 0.4702, 0.6521], ["N", 0.4766, 0.3349, 0.6912], ["O", 0.3086, 0.6716, 0.964], ["O", 0.3131, 0.8557, 0.7927], ["O", 0.8252, 0.1602, 0.9641], ["O", 0.6647, 0.3447, 0.9642], ["Sc", 0.8305, 0.305, 0.8865], ["Sc", 0.1509, 0.7107, 0.7628], ["Sc", 0.7943, 0.9913, 0.7659], ["O", 0.1487, 0.318, 0.6247], ["O", 0.487, 0.9866, 0.6256], ["O", 0.6367, 0.1433, 0.6839], ["O", 0.6499, 0.8263, 0.9084], ["N", 0.9928, 0.4771, 0.907], ["Sc", 0.4965, 0.3365, 0.6448], ["O", 0.1586, 0.8349, 0.9648], ["Sc", 0.1475, 0.5039, 0.9388], ["O", 0.4445, 0.0998, 0.7409], ["Sc", 0.0267, 0.3165, 0.7614], ["Sc", 0.1625, 0.0139, 0.6526], ["Sc", 0.4784, 0.9632, 0.7601], ["O", 0.8175, 0.6649, 0.9154], ["O", 0.9369, 0.603, 0.7806], ["O", 0.1998, 0.4052, 0.7346], ["O", 0.2788, 0.9631, 0.6802]]}, "structure_after_r2scan": {"lattice_angstrom": [[9.228, 5.328, 0.0], [-9.228, 5.328, 0.0], [0.0, 0.0, 46.447]], "sites_fractional": [["Si", 0.0006, 0.4971, 0.5897], ["Si", 0.1665, 0.8325, 0.5899], ["Si", 0.9985, 0.9981, 0.5902], ["Si", 0.1652, 0.3306, 0.5903], ["Si", 0.3322, 0.6636, 0.5893], ["Si", 0.3312, 0.1631, 0.5894], ["Si", 0.4995, 0.4978, 0.5905], ["Si", 0.665, 0.8305, 0.5897], ["Si", 0.4981, 0.9966, 0.5901], ["Si", 0.6695, 0.3325, 0.592], ["Si", 0.8335, 0.6622, 0.5901], ["Si", 0.8328, 0.164, 0.5905], ["C", 0.1666, 0.666, 0.5767], ["C", 0.3332, 0.998, 0.5764], ["C", 0.1651, 0.1635, 0.5767], ["C", 0.3319, 0.4973, 0.5766], ["C", 0.4997, 0.8314, 0.5764], ["C", 0.4998, 0.3299, 0.5772], ["C", 0.6678, 0.6655, 0.5769], ["C", 0.8325, 0.9976, 0.5769], ["C", 0.6661, 0.1641, 0.5776], ["C", 0.8337, 0.4981, 0.5764], ["C", 0.9992, 0.8318, 0.5772], ["C", 0.9986, 0.3299, 0.5765], ["Si", 0.1665, 0.6666, 0.5359], ["Si", 0.3336, 0.9997, 0.5358], ["Si", 0.1662, 0.1661, 0.5359], ["Si", 0.3328, 0.4993, 0.536], ["Si", 0.5002, 0.833, 0.5358], ["Si", 0.5001, 0.3326, 0.5363], ["Si", 0.6669, 0.6664, 0.536], ["Si", 0.8332, 0.9996, 0.5359], ["Si", 0.6666, 0.1665, 0.5364], ["Si", 0.8329, 0.4994, 0.536], ["Si", 0.9997, 0.833, 0.536], ["Si", 0.9995, 0.3326, 0.536], ["C", 0.1667, 0.5, 0.5224], ["C", 0.3333, 0.8333, 0.5224], ["C", 0.1667, 1.0, 0.5224], ["C", 0.3333, 0.3333, 0.5224], ["C", 0.5, 0.6667, 0.5224], ["C", 0.5, 0.1667, 0.5224], ["C", 0.6667, 0.5, 0.5224], ["C", 0.8333, 0.8333, 0.5224], ["C", 0.6667, 1.0, 0.5224], ["C", 0.8333, 0.3333, 0.5224], ["C", 0.0, 0.6667, 0.5224], ["C", 0.0, 0.1667, 0.5224], ["Si", 0.1667, 0.5, 0.4816], ["Si", 0.3333, 0.8333, 0.4816], ["Si", 0.1667, 1.0, 0.4816], ["Si", 0.3333, 0.3333, 0.4816], ["Si", 0.5, 0.6667, 0.4816], ["Si", 0.5, 0.1667, 0.4816], ["Si", 0.6667, 0.5, 0.4816], ["Si", 0.8333, 0.8333, 0.4816], ["Si", 0.6667, 1.0, 0.4816], ["Si", 0.8333, 0.3333, 0.4816], ["Si", 0.0, 0.6667, 0.4816], ["Si", 0.0, 0.1667, 0.4816], ["C", 0.1667, 0.6667, 0.468], ["C", 0.3333, 0.0, 0.468], ["C", 0.1667, 0.1667, 0.468], ["C", 0.3333, 0.5, 0.468], ["C", 0.5, 0.8333, 0.468], ["C", 0.5, 0.3333, 0.468], ["C", 0.6667, 0.6667, 0.468], ["C", 0.8333, 0.0, 0.468], ["C", 0.6667, 0.1667, 0.468], ["C", 0.8333, 0.5, 0.468], ["C", 0.0, 0.8333, 0.468], ["C", 0.0, 0.3333, 0.468], ["Si", 0.1667, 0.6667, 0.4274], ["Si", 0.3333, 0.0, 0.4274], ["Si", 0.1667, 0.1667, 0.4274], ["Si", 0.3333, 0.5, 0.4274], ["Si", 0.5, 0.8333, 0.4274], ["Si", 0.5, 0.3333, 0.4274], ["Si", 0.6667, 0.6667, 0.4274], ["Si", 0.8333, 0.0, 0.4274], ["Si", 0.6667, 0.1667, 0.4274], ["Si", 0.8333, 0.5, 0.4274], ["Si", 0.0, 0.8333, 0.4274], ["Si", 0.0, 0.3333, 0.4274], ["C", 1.0, 0.5, 0.414], ["C", 0.1667, 0.8333, 0.414], ["C", 0.0, 0.0, 0.414], ["C", 0.1667, 0.3333, 0.414], ["C", 0.3333, 0.6667, 0.414], ["C", 0.3333, 0.1667, 0.414], ["C", 0.5, 0.5, 0.414], ["C", 0.6667, 0.8333, 0.414], ["C", 0.5, 1.0, 0.414], ["C", 0.6667, 0.3333, 0.414], ["C", 0.8333, 0.6667, 0.414], ["C", 0.8333, 0.1667, 0.414], ["Si", 1.0, 0.5, 0.3732], ["Si", 0.1667, 0.8333, 0.3732], ["Si", 0.0, 0.0, 0.3732], ["Si", 0.1667, 0.3333, 0.3732], ["Si", 0.3333, 0.6667, 0.3732], ["Si", 0.3333, 0.1667, 0.3732], ["Si", 0.5, 0.5, 0.3732], ["Si", 0.6667, 0.8333, 0.3732], ["Si", 0.5, 1.0, 0.3732], ["Si", 0.6667, 0.3333, 0.3732], ["Si", 0.8333, 0.6667, 0.3732], ["Si", 0.8333, 0.1667, 0.3732], ["C", 0.1667, 0.6667, 0.3596], ["C", 0.3333, 0.0, 0.3596], ["C", 0.1667, 0.1667, 0.3596], ["C", 0.3333, 0.5, 0.3596], ["C", 0.5, 0.8333, 0.3596], ["C", 0.5, 0.3333, 0.3596], ["C", 0.6667, 0.6667, 0.3596], ["C", 0.8333, 0.0, 0.3596], ["C", 0.6667, 0.1667, 0.3596], ["C", 0.8333, 0.5, 0.3596], ["C", 0.0, 0.8333, 0.3596], ["C", 0.0, 0.3333, 0.3596], ["H", 0.1667, 0.6667, 0.3366], ["H", 0.3333, 0.0, 0.3366], ["H", 0.1667, 0.1667, 0.3366], ["H", 0.3333, 0.5, 0.3366], ["H", 0.5, 0.8333, 0.3366], ["H", 0.5, 0.3333, 0.3366], ["H", 0.6667, 0.6667, 0.3366], ["H", 0.8333, 0.0, 0.3366], ["H", 0.6667, 0.1667, 0.3366], ["H", 0.8333, 0.5, 0.3366], ["H", 0.0, 0.8333, 0.3366], ["H", 0.0, 0.3333, 0.3366], ["Si", 0.9988, 0.5023, 0.0005], ["Si", 0.1659, 0.8347, 0.0005], ["Si", 0.0019, 0.9993, 0.9998], ["Si", 0.1665, 0.3344, 0.9987], ["Si", 0.3304, 0.6688, 0.9997], ["Si", 0.3357, 0.1692, 0.0011], ["Si", 0.5017, 0.5034, 0.9984], ["Si", 0.6678, 0.836, 0.0004], ["Si", 0.5002, 0.0047, 0.9985], ["Si", 0.6661, 0.3354, 1.0], ["Si", 0.834, 0.6693, 0.0016], ["Si", 0.8317, 0.1669, 0.9989], ["C", 0.1654, 0.668, 0.0139], ["C", 0.333, 0.0013, 0.0136], ["C", 0.167, 0.169, 0.0129], ["C", 0.333, 0.5014, 0.012], ["C", 0.4994, 0.8353, 0.0126], ["C", 0.5009, 0.3371, 0.0134], ["C", 0.6662, 0.6685, 0.0137], ["C", 0.8357, 0.0019, 0.013], ["C", 0.6671, 0.1692, 0.0132], ["C", 0.8327, 0.5011, 0.0137], ["C", 0.0008, 0.8348, 0.0142], ["C", 0.0003, 0.3344, 0.0124], ["Si", 0.1664, 0.6669, 0.0543], ["Si", 0.3335, 0.0, 0.0541], ["Si", 0.1664, 0.1672, 0.054], ["Si", 0.3333, 0.5, 0.0535], ["Si", 0.4997, 0.8337, 0.0537], ["Si", 0.5003, 0.3342, 0.054], ["Si", 0.6661, 0.6667, 0.0542], ["Si", 0.8339, 0.0003, 0.0539], ["Si", 0.6665, 0.1668, 0.0538], ["Si", 0.8331, 0.4997, 0.0543], ["Si", 0.0002, 0.8337, 0.0545], ["Si", 0.0001, 0.3332, 0.0537], ["C", 0.1667, 0.5, 0.0676], ["C", 0.3333, 0.8333, 0.0676], ["C", 0.1667, 1.0, 0.0676], ["C", 0.3333, 0.3333, 0.0676], ["C", 0.5, 0.6667, 0.0676], ["C", 0.5, 0.1667, 0.0676], ["C", 0.6667, 0.5, 0.0676], ["C", 0.8333, 0.8333, 0.0676], ["C", 0.6667, 1.0, 0.0676], ["C", 0.8333, 0.3333, 0.0676], ["C", 0.0, 0.6667, 0.0676], ["C", 0.0, 0.1667, 0.0676], ["Si", 0.1667, 0.5, 0.1084], ["Si", 0.3333, 0.8333, 0.1084], ["Si", 0.1667, 1.0, 0.1084], ["Si", 0.3333, 0.3333, 0.1084], ["Si", 0.5, 0.6667, 0.1084], ["Si", 0.5, 0.1667, 0.1084], ["Si", 0.6667, 0.5, 0.1084], ["Si", 0.8333, 0.8333, 0.1084], ["Si", 0.6667, 1.0, 0.1084], ["Si", 0.8333, 0.3333, 0.1084], ["Si", 0.0, 0.6667, 0.1084], ["Si", 0.0, 0.1667, 0.1084], ["C", 0.1667, 0.6667, 0.122], ["C", 0.3333, 0.0, 0.122], ["C", 0.1667, 0.1667, 0.122], ["C", 0.3333, 0.5, 0.122], ["C", 0.5, 0.8333, 0.122], ["C", 0.5, 0.3333, 0.122], ["C", 0.6667, 0.6667, 0.122], ["C", 0.8333, 0.0, 0.122], ["C", 0.6667, 0.1667, 0.122], ["C", 0.8333, 0.5, 0.122], ["C", 0.0, 0.8333, 0.122], ["C", 0.0, 0.3333, 0.122], ["Si", 0.1667, 0.6667, 0.1626], ["Si", 0.3333, 0.0, 0.1626], ["Si", 0.1667, 0.1667, 0.1626], ["Si", 0.3333, 0.5, 0.1626], ["Si", 0.5, 0.8333, 0.1626], ["Si", 0.5, 0.3333, 0.1626], ["Si", 0.6667, 0.6667, 0.1626], ["Si", 0.8333, 0.0, 0.1626], ["Si", 0.6667, 0.1667, 0.1626], ["Si", 0.8333, 0.5, 0.1626], ["Si", 0.0, 0.8333, 0.1626], ["Si", 0.0, 0.3333, 0.1626], ["C", 1.0, 0.5, 0.1761], ["C", 0.1667, 0.8333, 0.1761], ["C", 0.0, 0.0, 0.1761], ["C", 0.1667, 0.3333, 0.1761], ["C", 0.3333, 0.6667, 0.1761], ["C", 0.3333, 0.1667, 0.1761], ["C", 0.5, 0.5, 0.1761], ["C", 0.6667, 0.8333, 0.1761], ["C", 0.5, 1.0, 0.1761], ["C", 0.6667, 0.3333, 0.1761], ["C", 0.8333, 0.6667, 0.1761], ["C", 0.8333, 0.1667, 0.1761], ["Si", 1.0, 0.5, 0.2168], ["Si", 0.1667, 0.8333, 0.2168], ["Si", 0.0, 0.0, 0.2168], ["Si", 0.1667, 0.3333, 0.2168], ["Si", 0.3333, 0.6667, 0.2168], ["Si", 0.3333, 0.1667, 0.2168], ["Si", 0.5, 0.5, 0.2168], ["Si", 0.6667, 0.8333, 0.2168], ["Si", 0.5, 1.0, 0.2168], ["Si", 0.6667, 0.3333, 0.2168], ["Si", 0.8333, 0.6667, 0.2168], ["Si", 0.8333, 0.1667, 0.2168], ["C", 0.1667, 0.6667, 0.2304], ["C", 0.3333, 0.0, 0.2304], ["C", 0.1667, 0.1667, 0.2304], ["C", 0.3333, 0.5, 0.2304], ["C", 0.5, 0.8333, 0.2304], ["C", 0.5, 0.3333, 0.2304], ["C", 0.6667, 0.6667, 0.2304], ["C", 0.8333, 0.0, 0.2304], ["C", 0.6667, 0.1667, 0.2304], ["C", 0.8333, 0.5, 0.2304], ["C", 0.0, 0.8333, 0.2304], ["C", 0.0, 0.3333, 0.2304], ["H", 0.1667, 0.6667, 0.2535], ["H", 0.3333, 0.0, 0.2535], ["H", 0.1667, 0.1667, 0.2535], ["H", 0.3333, 0.5, 0.2535], ["H", 0.5, 0.8333, 0.2535], ["H", 0.5, 0.3333, 0.2535], ["H", 0.6667, 0.6667, 0.2535], ["H", 0.8333, 0.0, 0.2535], ["H", 0.6667, 0.1667, 0.2535], ["H", 0.8333, 0.5, 0.2535], ["H", 0.0, 0.8333, 0.2535], ["H", 0.0, 0.3333, 0.2535], ["O", 0.3705, 0.7381, 0.7425], ["N", 0.1782, 0.983, 0.8397], ["Sc", 0.8724, 0.7213, 0.7633], ["Sc", 0.4655, 0.116, 0.7004], ["O", 0.8892, 0.8681, 0.7915], ["Sc", 0.2178, 0.8258, 0.829], ["O", 0.1661, 0.3313, 0.9617], ["Sc", 0.3712, 0.565, 0.7604], ["O", 0.9552, 0.1485, 0.7938], ["O", 0.6465, 0.9778, 0.7935], ["Sc", 0.6535, 0.0065, 0.6519], ["Sc", 0.58, 0.7779, 0.7111], ["O", 0.3107, 0.479, 0.6786], ["O", 0.8302, 0.1485, 0.6264], ["O", 0.9575, 0.1091, 0.7359], ["O", 0.9965, 0.5037, 0.9647], ["O", 0.6645, 0.8318, 0.6262], ["N", 0.6776, 0.3408, 0.6289], ["O", 0.8414, 0.6627, 0.6263], ["Sc", 0.8385, 0.9558, 0.8865], ["O", 0.0624, 0.8026, 0.7405], ["N", 0.1594, 0.8227, 0.9059], ["O", 0.3014, 0.6594, 0.9086], ["O", 0.3378, 0.6706, 0.6247], ["O", 0.497, 0.9681, 0.909], ["Sc", 0.3142, 0.8117, 0.6515], ["O", 0.9337, 0.0494, 0.8487], ["Sc", 0.3028, 0.3257, 0.7026], ["Sc", 0.1455, 0.4905, 0.6954], ["Sc", 0.1802, 0.1609, 0.9412], ["O", 0.4787, 0.6473, 0.7955], ["O", 0.3405, 0.1751, 0.9657], ["O", 0.8483, 0.5417, 0.6949], ["Sc", 0.4937, 0.8031, 0.8185], ["O", 0.9853, 0.8438, 0.6772], ["O", 0.6532, 0.6831, 0.6791], ["O", 0.7987, 0.8192, 0.734], ["Sc", 0.3214, 0.8357, 0.9379], ["Sc", 0.1362, 0.6464, 0.8843], ["O", 0.514, 0.5169, 0.9632], ["O", 0.9735, 0.3057, 0.6846], ["Sc", 0.8076, 0.1494, 0.7102], ["Sc", 0.0626, 0.7317, 0.6996], ["O", 0.502, 0.5771, 0.7281], ["Sc", 0.9788, 0.4715, 0.8135], ["Sc", 0.8631, 0.4651, 0.7379], ["O", 0.8491, 0.2793, 0.746], ["N", 0.502, 0.4987, 0.6267], ["Sc", 0.6761, 0.0043, 0.9392], ["Sc", 0.0386, 0.0207, 0.8181], ["Sc", 0.1963, 0.006, 0.8849], ["Sc", 0.5051, 0.1854, 0.9364], ["Sc", 0.6439, 0.5279, 0.7078], ["Sc", 0.0047, 0.8185, 0.9354], ["Sc", 0.6682, 0.6737, 0.9404], ["Sc", 0.8139, 0.8049, 0.6503], ["Sc", 0.4898, 0.8167, 0.8858], ["O", 0.1747, 0.8464, 0.6255], ["Sc", 0.8287, 0.4762, 0.9352], ["N", 0.4989, 0.0104, 0.9615], ["Sc", 0.0082, 0.1937, 0.6522], ["O", 0.1391, 0.1413, 0.6822], ["O", 0.1392, 0.493, 0.7839], ["O", 0.8154, 0.1102, 0.902], ["O", 0.6572, 0.9642, 0.7347], ["O", 0.0012, 0.496, 0.6245], ["O", 0.3237, 0.1552, 0.6255], ["O", 0.3269, 0.1658, 0.9116], ["O", 0.0204, 0.9955, 0.9643], ["O", 0.6439, 0.908, 0.8511], ["O", 0.0258, 0.9931, 0.9079], ["Sc", 0.9611, 0.9708, 0.7074], ["O", 0.4914, 0.8198, 0.6747], ["O", 0.3486, 0.7776, 0.8516], ["O", 0.8255, 0.9971, 0.6793], ["O", 0.8368, 0.6735, 0.9663], ["O", 0.686, 0.3037, 0.9101], ["O", 0.0592, 0.6241, 0.8408], ["O", 0.1493, 0.6507, 0.6736], ["O", 0.7225, 0.525, 0.747], ["O", 0.0752, 0.5682, 0.7275], ["O", 0.6735, 0.839, 0.9647], ["O", 0.9937, 0.9947, 0.627], ["Sc", 0.7939, 0.0903, 0.8275], ["O", 0.8493, 0.2932, 0.8392], ["Sc", 0.4644, 0.6252, 0.6512], ["Sc", 0.8553, 0.4916, 0.6488], ["N", 0.488, 0.3218, 0.6914], ["O", 0.3091, 0.6664, 0.9643], ["O", 0.3252, 0.8357, 0.7924], ["O", 0.8234, 0.1569, 0.964], ["O", 0.664, 0.3415, 0.9644], ["Sc", 0.8323, 0.2915, 0.8865], ["Sc", 0.1645, 0.6913, 0.7626], ["Sc", 0.8059, 0.9701, 0.766], ["O", 0.1525, 0.3167, 0.6252], ["O", 0.4914, 0.9828, 0.6259], ["O", 0.6478, 0.1295, 0.685], ["O", 0.6552, 0.8102, 0.9086], ["N", 0.9952, 0.4632, 0.907], ["Sc", 0.496, 0.3276, 0.6449], ["O", 0.1624, 0.8322, 0.9649], ["Sc", 0.1494, 0.4958, 0.9396], ["O", 0.4502, 0.0776, 0.7407], ["Sc", 0.0369, 0.2963, 0.7611], ["Sc", 0.1682, 0.0021, 0.6523], ["Sc", 0.4908, 0.9462, 0.7604], ["O", 0.8201, 0.6491, 0.9159], ["O", 0.9521, 0.5855, 0.78], ["O", 0.2139, 0.3826, 0.7359], ["O", 0.2854, 0.952, 0.68]]}, "definitions": "The barrier for holes is the channel's valence edge less the insulator's, and that for electrons is the insulator's conduction edge less the channel's. By our own rule, the glass's valence edge passes over one filled level for every 20 anions, which in oxides usually puts it 0.2 to 0.7 eV under the highest, and with nitrogen can put it further. Its conduction edge passes over up to as many empty levels that are spread over fewer than ten atoms.", "run_times": ["r²SCAN and HSE06 on the channel's crystal (8 atoms): 8 s on 16 vCPUs (Intel Xeon).", "melt, quench and vibrations of the glass with PET-MAD, 6 runs (107 atoms): 2,250 to 2,379 s each on 4 vCPUs (AMD EPYC).", "r²SCAN relaxation of the glass in the DFT code, 6 runs (107 atoms): 133 to 619 s each on 16 vCPUs (AMD EPYC, Intel Xeon).", "levels of the glass in the DFT code, once with HSE06 and twice with dielectric-dependent PBE0, 6 runs (107 atoms): 190 to 621 s each on 16 vCPUs (AMD EPYC, Intel Xeon).", "melt and quench of the insulator on the channel with PET-MAD, 10 runs (279 atoms): 700 to 2,378 s each on 16 vCPUs (AMD EPYC, Intel Xeon).", "r²SCAN relaxation of the stack in the DFT code, 10 runs (375 atoms): 166 to 859 s each on 16 vCPUs (AMD EPYC, Intel Xeon)."]}